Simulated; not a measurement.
{"formula": "AgZnInTe3", "space_group": "Cm", "property": "point defect", "of": {"defect": "In on Zn's site"}, "method": {"name": "r²SCAN+rVV10 supercell at one k-point, searched from several starting structures in PBEsol, corrected for its size, and set against HSE06's band edges", "program": "VASP 6.6.1, with our DFT code for the band edges and the permittivity, and pydefect 0.10.1 for the correction", "known_error": "This sort of defect wasn't checked systematically, but donors' levels deeper than 0.1 eV were 0.4 eV from measured ones on average, and anion vacancies' 0.6 eV; formation energies were 0.5 eV off for Schottky and Frenkel pairs, nearly all in halides, and a like calculation of neutral oxygen vacancies was 0.8 eV off."}, "notes": ["Charges from +1 to −3 were calculated, in a supercell of 48 atoms whose images lie 10.9 Å apart. There, at one mean-value k-point, away from Γ, VASP relaxed 20 defect structures with PBEsol, and then, with r²SCAN+rVV10, the best at each charge that the defect held. A relaxation stops, often at its first step in the second functional, once it is predicted to gain under 4 meV more in the first or 8 meV in the second, and that gain is counted. One that runs out of steps may have up to 50 meV left. The size correction (after Kumagai and Oba) uses a static permittivity of 11.3 to 12.0 by axis.", "Only the nearest neighbours are listed, so longer bonds may be left out.", "The remaining notes are on the crystal's structure and ground state.", "r²SCAN+rVV10 puts Cu's and Ag's filled d levels too high, so such a compound's gap is typically 0.6 to 1.1 eV too narrow, and can close.", "With spin–orbit coupling a gap in r²SCAN+rVV10 is usually too narrow, so it needn't be nearer the real one than the gap without."], "caution": "Some of these results are doubtful; see the notes after them.", "values": {"host_band_gap_eV": 1.02, "stable_charges": [1, 0], "transition_levels": [{"charges": "+1/0", "above_valence_band_eV": 1.01, "below_conduction_band_eV": 0.01, "kind": "shallow donor"}], "formation_energy_with_fermi_level_at_valence_band_top_eV": {"+1": -0.21, "0": 0.8, "-1": 2.27}, "formation_energy_with_fermi_level_in_mid_gap_eV": 0.3, "growth_for_these_energies": {"favours_the_defect": "most", "chemical_potentials_from_elements_at_0_K_eV": {"In": -0.58, "Zn": -0.71}, "in_equilibrium_with": ["the phases into which the crystal would decompose, in its place", "elemental Ag", "solid ZnTe from the Materials Project", "solid AgInTe₂ from the Materials Project", "solid ZnIn₂Te₄ from the Materials Project"]}, "opposite_growth": {"chemical_potentials_from_elements_at_0_K_eV": {"In": -1.18, "Zn": -1.07}, "in_equilibrium_with": ["the phases into which the crystal would decompose, in its place", "elemental Te", "solid ZnTe from the Materials Project", "solid AgInTe₂ from the Materials Project", "solid Ag₂Te from the Materials Project"], "adds_to_formation_energy_eV": 0.24}}, "structure": {"cell": {"a": 14.823, "b": 4.45, "c": 6.367, "beta": 115.52}, "sites": [["Ag", "2a", 0, 0, 0], ["Zn", "2a", 0.3389, 0, 0.3382], ["In", "2a", 0.6688, 0, 0.6552], ["Te", "2a", 0.1746, 0, 0.9364], ["Te", "2a", 0.4945, 0, 0.2489], ["Te", "2a", 0.8377, 0, 0.5656]], "relaxed_in": "r²SCAN+rVV10", "starting_structure": "a calculated one, made by putting other elements into a structure from the Materials Project or the Crystallography Open Database and relaxing it with the learned potential PET-OMat"}, "ground_state": {"method": "r²SCAN+rVV10", "program": "our DFT code", "energy_above_hull_meV_per_atom": 14, "magnetic_order": "none"}, "notes_on_the_results": {"notes": ["Aligned by the mean electrostatic potential, HSE06's valence-band top lies 0.27 eV below r²SCAN+rVV10's, and its conduction-band bottom 0.19 eV above r²SCAN+rVV10's, whose gap is 0.55 eV with the supercell's settings. These values leave out spin–orbit coupling, which narrows the ground state's gap by 0.12 eV. Unless it is said below, a deep level stays put while those edges move, so its depth changes by that edge's shift.", "The level (+1/0) is shallow: no deeper state of its electron was found by a search that began in PBEsol, and a hydrogen-like model with a calculated band mass of 0.11 free-electron masses binds it by roughly 0.011 eV. No negative state was found to be stable in the gap (though the crossing (+1/−1) lies only 0.22 eV inside the conduction band).", "At a charge of +1, it has 4 Te at 2.78 to 2.83 Å, where Zn had 4 Te at 2.60 to 2.67 Å.", "At a charge of −1 it or the atoms near it can rearrange, but the best such structure that was found misses being stable by 0.45 eV where it comes nearest: it has 3 Te at 2.99 to 3.04 Å, 1 Ag at 3.12 Å and 2 In at 3.23 Å, where Zn had 4 Te at 2.60 to 2.67 Å (of which 1 Te is now 4.08 Å away), and lies 1.9 Å off the site.", "These energies put the crystal 14 meV per atom above its competing phases of other formulas, which is within the functional's error, so it is taken as level with them, which narrows the chemical potentials' range or fixes them.", "At a charge of −3 at least one starting structure didn't settle, or rearranged the whole cell, and is left out.", "With the Fermi level at the valence-band top, the formation energy is 3.88 eV at a charge of −2 and 5.14 eV at −3. By these runs those charges are never stable, and in a larger cell the defect may not keep them.", "With the Fermi level less than 0.21 eV above the valence-band top its energy is below zero, so it would form until it had pushed the Fermi level back."]}, "run_times": {"this_property": ["Our DFT code, r²SCAN single point, 2 runs (6 atoms): 9 s (48 k-points) and 20 s (192 k-points) on 4 vCPUs (AMD EPYC).", "Our DFT code, r²SCAN single point with band energies (6 atoms, 135 k-points, bands at 164 k-points): 15 s on 16 vCPUs (AMD EPYC).", "Our DFT code, r²SCAN single point with band energies, 2 runs (6 atoms, 135 k-points): 21 s (bands at 16 k-points) and 30 s (bands at 4 k-points) on 4 vCPUs (AMD EPYC).", "Our DFT code, HSE06 single point with band energies (6 atoms, 72 k-points, bands at 1 k-point): 72 s on 16 vCPUs (AMD EPYC).", "Our DFT code, HSE06 single point (6 atoms, 72 k-points): 63 s on 16 vCPUs (AMD EPYC).", "Our DFT code, r²SCAN DFPT Γ-point phonons, permittivity and Born charges with their ground state (6 atoms, 192 k-points, further k-points of its own for the field's response): 1.7 min on 16 vCPUs (AMD EPYC).", "pydefect, finite-size charge corrections, 28 runs: 2 to 3 s each on 4 vCPUs (AMD EPYC), summing to 65 s.", "Its runs, timed or not, include those on the perfect crystal, and any on an element, but not those behind its hull of competing phases."]}}